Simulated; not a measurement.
{"formula": "PrPdSb2", "space_group": "P4/nmm", "property": "orbital make-up of the electronic states", "method": {"name": "r²SCAN+rVV10, with Löwdin's projections of the states", "program": "our DFT code", "known_error": "In our tests on 61 crystals, our DFT code and VASP agreed within 0.05 eV on a centre and 1 point on a share nine times in ten, but another choice of orbitals often changes a share by 10 to 60% of itself, and typically moves a centre by 0.1 eV, or by 0.3 for an early metal's d and 0.7 for a metal's p."}, "notes": ["Our DFT code projects the states on free atoms' orbitals, made orthogonal by Löwdin's method, and our own script averages over energy, so counts and shares are approximate.", "A shell's centre is the mean energy of the middle 80% of its filled states, over all its element's atoms, and its marks are the means around their 10% and 90% points. Its count includes its share of the bonds, so a formally empty shell has one too.", "Energies are from the Fermi level, and states are counted down to −12 eV, or −17 for Pr 5d, Sb 5s and Sb 5p. A shell may have gaps between its marks, so its centre is a mean and needn't be a level. Weight in a distant band can pull a mark far out, and the centre too.", "Densities of states are of both spins, and are converged to about 5%, except beside narrow peaks and in dips. Those at the Fermi level are averaged over about 0.1 eV, so beside a steep edge they take in its tail.", "The rest of the states lies in shells that aren't named, such as most elements' outer s, or in no orbital, as between the atoms. Most metals' empty p shells aren't projected on, so their neighbours' counts and shares take in part of that weight.", "The d shell of Pr is wide enough to take in part of the neighbours' states, so its weight in the filled states and at the Fermi level can be too high.", "These states are calculated without spin–orbit coupling, which would split Sb 5p.", "The remaining notes are on the crystal's structure and ground state.", "Pr is calculated as trivalent, with its 4f electrons held in the core, so their moment and levels are left out. Its PAW file is pslibrary's, regenerated with an added f projector that was set by agreement with VASP.", "The ground state's values with spin–orbit coupling are our DFT code's without it, plus the changes that VASP finds in r²SCAN, since our DFT code can't add it with our PAW files that hold 4f electrons in the core."], "values": {"filled_shells": {"Pr 5d": {"electrons_per_atom": 2.3, "centre_eV": -2.48, "lower_mark_eV": null, "upper_mark_eV": -0.4}, "Pd 4d": {"electrons_per_atom": 9.4, "centre_eV": -3.24, "lower_mark_eV": -4.7, "upper_mark_eV": -1.4}, "Sb 5s": {"electrons_per_atom": 1.6, "centre_eV": -9.48, "lower_mark_eV": -10.7, "upper_mark_eV": -4.9}, "Sb 5p": {"electrons_per_atom": 3.4, "centre_eV": -2.92, "lower_mark_eV": -5.3, "upper_mark_eV": -0.7}}, "states_at_the_fermi_level_per_eV_per_atom": 0.62, "mean_states_per_eV_per_atom_in_ranges_from_the_fermi_level": {"−1.5 to 0 eV": 0.6, "−0.3 to 0 eV": 0.65, "0 to 0.3 eV": 0.5, "0 to 1.5 eV": 0.3}, "shares_at_the_fermi_level_percent": {"Sb 5p": 44, "Pr 5d": 28, "Pd 4d": 21, "Sb 5s": 2, "the rest": 4}, "states_at_the_fermi_level_per_eV_per_atom_of_its_element": {"Pr 5d": 0.7, "Pd 4d": 0.52, "Sb 5s": 0.03, "Sb 5p": 0.55}}, "structure": {"origin_choice": 2, "cell": {"a": 4.469, "c": 9.97}, "sites": [["Pr", "2c", 0.25, 0.25, 0.2493], ["Pd", "2a", 0.75, 0.25, 0], ["Sb", "2b", 0.75, 0.25, 0.5], ["Sb", "2c", 0.25, 0.25, 0.8515]], "relaxed_in": "r²SCAN+rVV10", "starting_structure": "a calculated one from the Materials Project"}, "ground_state": {"method": "r²SCAN+rVV10", "program": "our DFT code", "energy_above_hull_meV_per_atom": 0, "magnetic_order_without_4f_moments": "none"}, "notes_on_the_results": {"notes": ["Part of Pr 5d lies far down, among the s bands, which pull its lower mark down to −7.7 eV, so that isn't given as a value.", "Within 1.5 eV of the Fermi level the density of states, per eV and atom and averaged over about 0.1 eV, is highest (0.81) at −0.90 eV. Within 1.5 eV of the Fermi level it is lowest (0.18) at +1.15 eV."]}, "run_times": {"this_property": ["Our DFT code, r²SCAN+rVV10 single point with density of states (8 atoms, 256 k-points, 1,575-point k-mesh for the density of states): 19 s on 16 vCPUs (AMD EPYC)."]}}